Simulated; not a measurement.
{"formula": "PbTiO3", "space_group": "P4mm", "property": "point defect", "of": {"defect": "interstitial Ti"}, "method": {"name": "HSE06 supercell at one k-point, with the atoms relaxed from where r²SCAN left them after a search in PBEsol, and corrected for its size, with r²SCAN's changes of energy in a larger supercell of 125 atoms", "program": "VASP 6.6.1, with our DFT code for the band gap and the permittivities, and pydefect 0.10.1 for the correction", "known_error": "This sort of defect wasn't checked systematically, but donors' levels deeper than 0.1 eV were 0.3 eV from measured ones on average, and anion vacancies' 0.5 eV; those tests had no larger supercell and no relaxation in the hybrid."}, "notes": ["Charges from +4 to 0 were calculated, in a supercell of 60 atoms whose images lie 9.7 Å apart. There, at one mean-value k-point, away from Γ, VASP relaxed 19 defect structures with PBEsol, and then, with r²SCAN, the best at each charge that the defect held. A relaxation stops, often at its first step in the second functional, once it is predicted to gain under 4 meV more in the first or 8 meV in the second, and that gain is counted. One that runs out of steps may have up to 50 meV left. The size correction (after Kumagai and Oba) uses a static permittivity of 17 to 52 by axis.", "Each charge's spin was chosen in PBEsol, at a k-point that splits degenerate levels, so a higher one may be the true one. Only its likeliest places were calculated, so a lower one may have been missed. Only the nearest neighbours are listed, so longer bonds may be left out.", "In such a compound of Pb and Ti, HSE06's gap may be too wide as well as too narrow, and the levels' depths err with it.", "The remaining notes are on the crystal's structure and ground state.", "The gap in r²SCAN is typically 20 to 30% too narrow, by our tests."], "caution": "Some of these results are doubtful; see the notes after them.", "structure": {"cell": {"a": 3.842, "c": 4.486}, "sites": [["Pb", "1a", 0, 0, 0], ["Ti", "1b", 0.5, 0.5, 0.4515], ["O", "1b", 0.5, 0.5, 0.8397], ["O", "2c", 0.5, 0, 0.3486]], "relaxed_in": "r²SCAN", "starting_structure": "a measured one from the Crystallography Open Database"}, "values": {"host_band_gap_eV": 3.12, "stable_charges": null, "transition_levels": [{"charges": "+4/+3", "above_valence_band_eV": 1.55, "below_conduction_band_eV": 1.57}, {"charges": "+3/+2", "above_valence_band_eV": null, "below_conduction_band_eV": null}, {"charges": "+2/+1", "above_valence_band_eV": null, "below_conduction_band_eV": null}, {"charges": "+1/0", "above_valence_band_eV": null, "below_conduction_band_eV": null}], "capture_of_a_carrier": {"charge_before": 4, "captures": "electron", "zero_phonon_line_eV": 1.57, "relaxation_energy_eV": 1.08, "mean_phonon_energy_meV": 38, "huang_rhys_factor": null, "classical_barrier_to_nonradiative_capture_eV": 0.06, "emission_peak_if_radiative_eV": null, "emission_width_at_300_K_eV": null}}, "ground_state": {"method": "r²SCAN", "program": "our DFT code", "energy_above_hull_meV_per_atom": 0, "magnetic_order": "none"}, "notes_on_the_results": {"notes": ["VASP then relaxed the perfect cell and five of the defect's structures in HSE06, on the same lattice. The perfect cell's atoms moved by up to 0.03 Å, which gained 0.11 eV, and the defect's structures were given the same moves beforehand. The valence-band top is the perfect cell's highest level, moved by r²SCAN's step from its k-point to the true top. The gap of 3.12 eV is HSE06's by our DFT code on r²SCAN's structure, plus the 0.06 eV by which relaxing widened it at the cell's k-point. These values leave out spin–orbit coupling, which narrows the ground state's gap by 0.02 eV.", "The study in r²SCAN has these doubts. The charge +2 may be stable, since it gives way only to a state with a further electron in a wide orbital, which so small a cell favours. So its energy and levels aren't settled. The hybrid started only from its structures, so a level beside a charge of +2 isn't settled here either.", "A carrier that is widely spread in r²SCAN isn't shown to be localised in the hybrid. In so small a cell its exchange with itself and the size correction then make its level too deep, so that isn't settled.", "With r²SCAN, VASP also relaxed the states that are stable or nearly so in a larger supercell, of 125 atoms whose images lie 12.4 Å apart, and corrected them likewise. That changed their energies by −0.15 eV at +4, −0.17 eV at +3, −0.08 eV at +2, −0.14 eV at +1 and 0.00 eV at 0. HSE06 wasn't run in that cell, and its energies at those charges are given the same changes. A still larger cell might move a level by up to as much again, either way.", "As the Fermi level rises through the gap, the defect's charge seems to go from +4 to +3, then +2, then +1, then 0. (+4/+3) lies 1.55 eV above the valence-band top and 1.57 eV below the conduction-band bottom. (+3/+2) isn't settled, and came out 2.40 eV above the valence-band top and 0.72 eV below the conduction-band bottom. (+2/+1) isn't settled, and came out 2.61 eV above the valence-band top and 0.51 eV below the conduction-band bottom. (+1/0) isn't settled, and came out 2.80 eV above the valence-band top and 0.32 eV below the conduction-band bottom. No negative state was found to be stable in the gap.", "Counting from the valence-band top, the study from r²SCAN's energies, in HSE06's gap of 3.06 eV on r²SCAN's structure, has (+4/+3) at 1.61 eV; (+3/+1) at 2.64 eV; (+1/0) at 2.83 eV. Not all of that study's levels are settled.", "At a charge of +4, it has 5 O at 1.87 to 2.00 Å, and one O atom has moved 0.9 Å towards it. At a charge of +3, with one unpaired electron and 64% of the atoms' spin on one Ti, it has 4 O at 1.89 Å, and one Pb atom has moved 1.2 Å away from it. At a charge of +2, it has 4 O at 1.90 Å, and one Pb atom has moved 1.0 Å away from it. At a charge of +1, with three unpaired electrons and 76% of the atoms' spin on three Ti, it has 4 O at 1.93 Å, and one Pb atom has moved 1.0 Å away from it. At a charge of 0, it has 4 O at 1.96 Å, and one Pb atom has moved 1.0 Å away from it.", "The defect's own relaxation in HSE06 gained 0.03 eV at +4, 0.02 eV at +3, 0.77 eV at +2, 0.13 eV at +1 and 0.04 eV at 0.", "At a charge of +4 the defect can capture an electron from the conduction-band bottom, which frees 1.57 eV. The atoms then move, by 13.4 amu^½ Å in mass-weighted distance, and give 1.08 eV to phonons, so the emission peaks at 0.50 eV. Of that relaxation, 0.02 eV is the correction for the cell's size, mostly for the ions' polarisation beyond it. The motion and its forces are only those within the cell. By the forces that set off that motion, the phonons' mean energy is 38 meV, and so the Huang–Rhys factor is 28. That makes the band 0.48 eV wide at half its height in the cold, and 0.60 eV at 300 K. The two states' parabolas cross 0.06 eV up, which is the classical barrier to capture without light. Any error in HSE06's gap passes into these energies. Stiff modes rule the phonons' mean energy, and far softer ones the atoms' motion, so that Huang–Rhys factor can't be trusted. By these energies so much of what the capture frees goes to phonons that it would hardly give light, so its peak and width are only for information. In our one test, HSE06 put the emission of C in GaN 0.6 eV too low.", "Where Ti has a partly filled d or f shell, its levels are less sure, since its starting structures and spins are r²SCAN's, and a hybrid too can misplace such a shell. No run was made at a negative charge, since the search stops where PBEsol shows no level of the defect's own for more electrons, so such a state isn't ruled out.", "The remaining notes are on the crystal's structure and ground state.", "Its cell's c ends 8% longer than in the measured structure from which it began, which is beyond the usual error."]}, "run_times": {"this_property": ["Our DFT code, r²SCAN single point, 2 runs (5 atoms): 3 s (150 k-points) and 5 s (588 k-points) on 4 vCPUs (AMD EPYC).", "Our DFT code, HSE06 single point with band energies (5 atoms, 180 k-points, bands at 2 k-points): 19 s on 16 vCPUs (AMD EPYC).", "Our DFT code, r²SCAN single point with band energies (5 atoms, 256 k-points, bands at 4 k-points): 7 s on 4 vCPUs (Intel Xeon).", "Our DFT code, r²SCAN DFPT Γ-point phonons, permittivity and Born charges with their ground state (5 atoms, 150 k-points, further k-points of its own for the field's response): 19 s on 4 vCPUs (Intel Xeon 6975P-C).", "pydefect, finite-size charge corrections, 30 runs: 2 to 3 s each on 4 vCPUs, summing to 72 s.", "Its runs, timed or not, include those on the perfect crystal, and the semilocal search for the defect's structures."]}}